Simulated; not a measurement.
{"formula": "PdIn6Sb2", "space_group": "P-62m", "property": "plasma frequency and Fermi velocity", "method": {"name": "r²SCAN+rVV10", "program": "The DFT code and BoltzTraP2 26.3.1", "known_error": "In our tests on 28 metals, its plasma frequencies missed the measured ones by 13% in the median and were mostly too high, most of all in the magnets Fe and FeSn, at 1.7 and 2.6 times the measured."}, "notes": ["BoltzTraP2 interpolated the bands from 1342 irreducible k-points. The sums over the Fermi surface are at 300 K, without spin–orbit coupling. The plasma frequency is Drude's, unscreened. All electrons are taken to have one mean free path λ, which isn't calculated. Correlations that make electrons heavier are left out."], "values": {"plasma_frequency_eV": 4.94, "rms_fermi_velocity_1e5_m_per_s": 8.14, "resistivity_times_mean_free_path_1e-16_ohm_m2": 17.3, "lowest_plasma_frequency_eV": 4.71, "highest_plasma_frequency_eV": 5.05, "resistivity_times_mean_free_path_along_best_axis_1e-16_ohm_m2": 16.9, "resistivity_times_mean_free_path_along_worst_axis_1e-16_ohm_m2": 18.3}, "structure": {"cell": {"a": 7.801, "c": 4.276}, "sites": [["Pd", "1a", 0, 0, 0], ["In", "3f", 0.3735, 0, 0], ["In", "3g", 0.7605, 0, 0.5], ["Sb", "2d", "1/3", "2/3", 0.5]], "relaxed_in": "r²SCAN+rVV10", "starting_structure": "a calculated one from the Alexandria database"}, "ground_state": {"method": "r²SCAN+rVV10", "program": "dft", "energy_above_hull_meV_per_atom": 123, "magnetic_order": "none"}, "notes_on_the_results": {"notes": ["The plasma frequency is 5.05 eV in the ab plane and 4.71 along c, with a root mean square of 4.94. On their own k-mesh, these sums have 0.35 states per eV and atom at the Fermi level.", "The resistivity times λ is 16.9 × 10⁻¹⁶ Ω m² in the ab plane and 18.3 along c, with a harmonic mean of 17.3."]}, "run_times": {"this_property": ["r²SCAN+rVV10 single point with band energies (9 atoms, 225 k-points, bands at 42 k-points): 35 s on 4 vCPUs (Intel Xeon).", "r²SCAN+rVV10 single point with band energies, 8 runs (9 atoms, 225 k-points): from 26 s (bands at 96 k-points) to 90 s (bands at 1,342 k-points) on 16 vCPUs (Intel Xeon), summing to 5.5 min.", "BoltzTraP2, band interpolation and Boltzmann transport, 5 runs (9 atoms, 6 bands): from 6 s (42 irreducible k-points) to 22 s (1,342 irreducible k-points) on 4 vCPUs (AMD EPYC), summing to 55 s.", "Together these used 93 vCPU-minutes."]}}